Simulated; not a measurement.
{"formula": "NaLiTcO4", "space_group": "Cmcm", "property": "magnetic ground state among collinear orders", "method": {"name": "r²SCAN", "program": "dft", "known_error": "On insulators without a U in our tests, it told rightly whether a magnet has a net moment or is an antiferromagnet in 124 of 135, missed measured ordered moments by 0.4 μB on average, and gave an order to 9 of 22 that really have none. Its competing phases and elements may have used any of our builds. Put on one zero, their energies agreed within 0.13 meV per atom in nine of ten, but about one magnetic run in fifty ended in another state."}, "notes": ["The moments are spins alone, and a site's is that within a sphere whose radius is about 0.4 of its atom's shortest bond. That holds only a third to three quarters of a 4d or 5d ion's spin.", "A label such as O2 counts that element's sites, in the structure's order."], "caution": "Some of these results are doubtful; see the notes after them.", "structure": {"cell": {"a": 6.134, "b": 9.239, "c": 6.519}, "sites": [["Na", "4a", 0, 0, 0], ["Li", "4c", 0, 0.3534, 0.25], ["Tc", "4c", 0, 0.6453, 0.25], ["O", "8f", 0, 0.2598, 0.5182], ["O", "8g", 0.2184, 0.5164, 0.25]], "relaxed_in": "r²SCAN", "starting_structure": "a calculated one from the Alexandria database"}, "values": {"magnetic_order": "antiferromagnetic", "kind_of_order_is_decided_in_this_method": true, "net_moment_μB_per_formula_unit": 0.0, "site_moments_μB": {"Tc": [0.42, -0.42], "O2": [0.1, -0.1]}, "list_of_orders": [{"order": "spins opposed in all of the Tc–Tc pairs at 4.22 Å, half at 4.88 Å and half at 5.54 Å", "energy_meV_per_magnetic_atom": -5.7}, {"order": "the ground state's order (spins opposed in all of the Tc–Tc pairs at 4.22 Å, all at 4.88 Å and none at 5.54 Å)", "energy_meV_per_magnetic_atom": -5.5}, {"order": "spins opposed in all of the Tc–Tc pairs at 4.22 Å, none at 4.88 Å and all at 5.54 Å", "energy_meV_per_magnetic_atom": -5.2}, {"order": "spins opposed in half of the Tc–Tc pairs at 4.22 Å, half at 4.88 Å and half at 5.54 Å", "energy_meV_per_magnetic_atom": -3.1}, {"order": "parallel spins", "energy_meV_per_magnetic_atom": 0}]}, "ground_state": {"method": "r²SCAN", "program": "dft", "energy_above_hull_meV_per_atom": 52}, "notes_on_the_results": {"notes": ["By their coarse meshes of k-points, the list's energies can be several meV off.", "Spins are opposed in all of the Tc–Tc pairs at 4.22 Å and in all at 4.88 Å. The spins form alternating (001) layers, 3.3 Å apart.", "This is the lowest state found from ten collinear starts. The list's distances and energies, per Tc, are from rougher runs with fewer k-points, on the structure relaxed from parallel spins. With the full k-points, and relaxed only where that promised a gain, this state lies 5.5 meV per Tc below parallel spins. Relaxing this order promised next to no gain, so its structure is the one to which the parallel start relaxed. The order that is lowest in the list has no final run to set against this one, so the pattern of the opposed spins is in doubt. The list leaves out further states, from −2.8 up.", "Without a U, the gap in r²SCAN of a compound with moments on an open d shell can be several times too narrow."]}}